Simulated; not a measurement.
{"formula": "GaTaO4", "space_group": "P2/c", "property": "point defect", "of": {"defect": "Si on Ga's site"}, "method": {"name": "HSE06 supercell at one k-point, with the atoms relaxed from where r²SCAN left them after a search in PBEsol, and corrected for its size, with r²SCAN's changes of energy in a larger supercell of 192 atoms", "program": "VASP 6.6.1, with our DFT code for the band gap and the permittivities, and pydefect 0.10.1 for the correction", "known_error": "Twenty donors' levels were 0.13 eV from measured ones on average, but the eight deeper than 0.1 eV were 0.3 off and the worst 1.2; those tests had no larger supercell and no relaxation in the hybrid."}, "notes": ["Charges from +1 to −1 were calculated, in a supercell of 96 atoms whose images lie 10.7 Å apart. There, at one mean-value k-point, away from Γ, VASP relaxed 15 defect structures with PBEsol, and then, with r²SCAN, the best at each charge that the defect held. A relaxation stops, often at its first step in the second functional, once it is predicted to gain under 4 meV more in the first or 8 meV in the second, and that gain is counted. One that runs out of steps may have up to 50 meV left. The size correction (after Kumagai and Oba) uses a static permittivity of 19 to 26 by axis.", "Only the nearest neighbours are listed, so longer bonds may be left out.", "In such a compound of Ta, HSE06's gap may be too wide as well as too narrow, and the levels' depths err with it.", "The remaining notes are on the crystal's structure and ground state.", "In a wide-gap oxide of Ti, V, Nb, Ta, Mo or W, the gap in r²SCAN is typically 0 to 15% below the measured edge of absorption, by our tests."], "caution": "Some of these results are doubtful; see the notes after them.", "values": {"host_band_gap_eV": 5.18, "stable_charges": [1, -1], "further_charges_may_be_stable": true, "transition_levels": [{"charges": "+1/-1", "above_valence_band_eV": 4.73, "below_conduction_band_eV": 0.45}]}, "structure": {"cell": {"a": 4.595, "b": 5.574, "c": 4.966, "beta": 90.53}, "sites": [["Ga", "2e", 0, 0.1617, 0.25], ["Ta", "2f", 0.5, 0.6797, 0.25], ["O", "4g", 0.229, 0.1139, 0.9206], ["O", "4g", 0.2718, 0.386, 0.4194]], "relaxed_in": "r²SCAN", "starting_structure": "a calculated one from the Materials Cloud three-dimensional crystals database, as copied in the data set Massive Atomic Diversity"}, "ground_state": {"method": "r²SCAN", "program": "our DFT code", "energy_above_hull_meV_per_atom": 0, "magnetic_order": "none"}, "notes_on_the_results": {"notes": ["VASP then relaxed the perfect cell and four of the defect's structures in HSE06, on the same lattice. The perfect cell's atoms moved by up to 0.01 Å, which gained 0.06 eV, and the defect's structures were given the same moves beforehand. The valence-band top is the perfect cell's highest level, moved by r²SCAN's step from its k-point to the true top. The gap of 5.18 eV is HSE06's by our DFT code on r²SCAN's structure, plus the 0.04 eV by which relaxing widened it at the cell's k-point. These values leave out spin–orbit coupling, which hardly changes the ground state's gap.", "With r²SCAN, VASP also relaxed the states that are stable or nearly so in a larger supercell, of 192 atoms whose images lie 13.5 Å apart, and corrected them likewise. That changed their energies by −0.02 eV at +1, 0.00 eV at 0 and +0.04 eV at −1. HSE06 wasn't run in that cell, and its energies at those charges are given the same changes.", "As the Fermi level rises through the gap, the defect's charge goes from +1 to −1. (+1/−1) lies 4.73 eV above the valence-band top and 0.45 eV below the conduction-band bottom. It takes more than one electron at once, but there the charge 0 lies 0.06 eV higher, so near that a negative U isn't shown.", "Counting from the valence-band top, the study from r²SCAN's energies, in HSE06's gap of 5.14 eV on r²SCAN's structure, has (+1/0) at 4.49 eV; (0/−1) unsettled at 4.99 eV. That study's energy at a charge of 0 isn't plain r²SCAN's, whose self-interaction tends to spread a carrier. The trapped electron's energy is taken from its orbital, as calculated in the same structure without that carrier.", "At a charge of +1, it has 6 O at 1.80 to 1.88 Å, where Ga had 6 O at 1.96 to 2.05 Å. At a charge of −1, it has 6 O at 1.72 to 1.89 Å, where Ga had 6 O at 1.96 to 2.05 Å.", "The defect's own relaxation in HSE06 gained 0.01 eV at +1, 0.01 eV at 0 and 0.02 eV at −1. With self-interaction taken out, the study in r²SCAN traps an electron 0.65 eV from the conduction-band bottom, at a charge of 0. Methods can differ by half an eV or more on such a carrier, even on one structure.", "The following capture's numbers are only for information, and aren't settled, since one of its two states isn't counted as stable. At a charge of −1 the defect can capture a hole from the valence-band top, which frees 4.67 eV. The atoms then move, by 2.7 amu^½ Å in mass-weighted distance, and give 0.97 eV to phonons, so the emission peaks at 3.71 eV. Of that relaxation, 0.28 eV is the correction for the cell's size, mostly for the ions' polarisation beyond it. The motion and its forces are only those within the cell. By the forces that set off that motion, the phonons' mean energy is 69 meV, and so the Huang–Rhys factor is 14. That makes the band 0.61 eV wide at half its height in the cold, and 0.65 eV at 300 K. The two states' parabolas cross 3.6 eV up, which is the classical barrier to capture without light. Any error in HSE06's gap passes into these energies. This capture is at the level (0/−1), 4.67 eV above the valence-band top and 0.51 eV below the conduction-band bottom. That isn't among the levels above, since the state at a charge of 0 misses being stable by 0.06 eV where it comes nearest. In that state, with one unpaired electron and 80% of the atoms' spin on two Ta, it has 6 O at 1.76 to 1.89 Å, where Ga had 6 O at 1.96 to 2.05 Å."]}, "run_times": {"this_property": ["Our DFT code, r²SCAN single point (12 atoms, 72 k-points): 7 s on 4 vCPUs (Intel Xeon 6975P-C).", "Our DFT code, HSE06 single point with band energies (12 atoms, 48 k-points, bands at 11 k-points): 92 s on 16 vCPUs (AMD EPYC).", "Our DFT code, r²SCAN single point with band energies (12 atoms, 160 k-points, bands at 4 k-points): 10 s on 4 vCPUs (AMD EPYC).", "Our DFT code, r²SCAN DFPT Γ-point phonons, permittivity and Born charges with their ground state (12 atoms, 72 k-points, further k-points of its own for the field's response): 22 s on 16 vCPUs (AMD EPYC).", "pydefect, finite-size charge corrections, 28 runs: 2 to 5 s each on 4 vCPUs, summing to 72 s.", "Its runs, timed or not, include those on the perfect crystal, and the semilocal search for the defect's structures."]}}